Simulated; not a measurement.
{"formula": "YMn2Ga5", "space_group": "I4/mmm", "property": "magnetocrystalline anisotropy and orbital moments", "method": {"name": "r²SCAN with spin–orbit coupling, in the projected form, by second variation, summed by tetrahedra", "program": "dft", "known_error": "On 20 ferromagnetic metals in our tests, given their measured structures and orders, it had the measured easy direction for 16 and the anisotropy constant within a factor of two for 10, but another order can reverse its sign. r²SCAN has no unique form for spins that can tilt. On 60 random magnets with small cells, in the DFT code but with smearing, older PAW data and coarser k-meshes, the spin–orbit part in its multicollinear form, which we trust less, differed from the projected form's by a median of 21%, and had the other sign for 6. In the projected form, second variation came within 10% of self-consistent runs for 56 of the 58 of those that had both."}, "notes": ["The anisotropy is for 0 K, and includes the dipolar energy. We haven't tested the orbital moments against measurements.", "An element's sites are numbered as they come in the structure.", "The remaining notes are on the crystal's structure and ground state.", "r²SCAN can give a metal moments that are too large, or that the real one lacks, and can choose the wrong order."], "structure": {"cell": {"a": 4.089, "c": 15.967}, "sites": [["Y", "2a", 0, 0, 0], ["Mn", "4e", 0, 0, 0.2418], ["Ga", "2b", 0, 0, 0.5], ["Ga", "8g", 0, 0.5, 0.141]], "relaxed_in": "r²SCAN", "starting_structure": "a calculated one from the Alexandria database"}, "values": {"anisotropy_constant_MJ_per_m3": -0.26, "anisotropy_energy_meV_per_magnetic_atom": -0.11, "easy_plane_at_right_angles_to": "c", "direction_is_clear_of_the_k_point_error": true, "orbital_moments_μB": {"spins along c": {"Mn": 0.013}, "spins along a": {"Mn": 0.011}}}, "ground_state": {"method": "r²SCAN", "program": "dft", "energy_above_hull_meV_per_atom": 54, "magnetic_order": "antiferromagnetic"}, "notes_on_the_results": {"notes": ["In the calculated order, spins are parallel out to 6.47 Å, and opposed in all of the Mn–Mn pairs at 7.72 Å and in none at 8.18 Å. The real crystal's pattern can be another.", "Spin–orbit coupling is added to the collinear state by second variation. In r²SCAN the spin moments within atomic spheres are Mn ±3.48, Ga2 ±0.07 μB.", "The spins lie in the plane at right angles to c. Along c they cost 0.106 meV per magnetic atom more, so K = −0.255 MJ/m³, to within about 0.008 from the k-points and how they are summed.", "In meV per magnetic atom, the energy along a less that along c is made of +0.071 from spin–orbit coupling in second variation with smearing, −0.001 from removing the smearing and −0.176 from the dipolar fields between the atoms (without a sample's shape). Half the change in each element's spin–orbit energy is Y −0.003, Mn +0.093, Ga −0.019. That splits what two elements cause together equally between them, and would add up to the first part if second order were exact.", "Orbital moments are means over a site's atoms, projected on orthogonalised (Löwdin) atomic orbitals, in second variation, and positive where parallel to the atom's spin.", "The dipolar part is summed over the spin density of the run without spin–orbit coupling. It leaves out each atom's field on itself, taking an atom to be all the points that lie nearest to it. With touching spheres as the atoms, it would be −0.174 meV per magnetic atom, in place of −0.176.", "In its projected form, r²SCAN sees the spin density only along the direction that is being tested, so a tilt of the spins away from that direction has no exchange field.", "The finest k-mesh has 1,944 points. The directions' energies are summed on it by tetrahedra, which have no smearing but converge more slowly with the k-mesh. The density, the spin and orbital moments and the elements' shares have a Gaussian smearing of 0.1 eV. The PAW data and the cutoff, of 528 eV, are the defaults of the DFT code."]}, "run_times": {"this_property": ["r²SCAN single point (16 atoms, 243 k-points, spin-polarised): 23 s on 8 vCPUs (Intel Xeon).", "NumPy and SciPy, dipolar sum over the spin density: 8 s on 8 vCPUs (Intel Xeon).", "r²SCAN single point with force-theorem magnetic anisotropy, continued from the converged state (16 atoms, 243 k-points, 1,944-point k-mesh for the non-self-consistent bands, spin-polarised): 4.7 min on 8 vCPUs (Intel Xeon).", "Together these used 41 vCPU-minutes."]}}